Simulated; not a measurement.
{"formula": "ZnScRhO4", "space_group": "Imma", "property": "refractive index and optical absorption", "method": {"name": "r²SCAN by independent particles, moved to HSE06's gap, without excitons, local fields, phonons or spin–orbit coupling", "program": "dft"}, "notes": ["If this gap lies between the filled and the empty d levels of Rh, excitations within that shell can absorb light far below it.", "The onsets share the error of HSE06's gap. In our tests on 13 compounds of Ru, Rh or Os without moments, to which it gave under 2.3 eV, HSE06's gap was always wider than the measured one, by 0.35 eV on average.", "Coordinates of k are in the reciprocal axes of the conventional cell.", "The remaining notes are on the crystal's structure and ground state.", "The gap of an oxide of Zn, Cd, In or tetravalent Sn in r²SCAN is often half the real one."], "caution": "Some of these results are doubtful; see the notes after them.", "values": {"refractive_index_at_long_wavelengths": 2.2, "electronic_permittivity": 4.85, "refractive_index_at_589_nm": 2.28, "refractive_index_at_589_nm_by_polarisation": {"along a": 2.32, "along b": 2.27, "along c": 2.23}, "birefringence_at_long_wavelengths": 0.07, "birefringence_at_589_nm": 0.088, "abbe_number": null, "onset_of_direct_absorption_at_1_per_μm_eV": 3.47, "onset_above_band_gap_eV": 0.82, "onset_of_direct_absorption_at_10_per_μm_eV": 3.8, "direct_absorption_at_589_nm_per_μm": 0, "efficiency_of_an_ideal_solar_cell_0.5_μm_thick_by_direct_absorption_percent": 1.5}, "structure": {"cell": {"a": 6.128, "b": 6.156, "c": 8.406}, "sites": [["Zn", "4e", 0, 0.25, 0.6168], ["Sc", "4a", 0, 0, 0], ["Rh", "4c", 0.25, 0.25, 0.25], ["O", "8h", 0, 0.0238, 0.2514], ["O", "8i", 0.2301, 0.25, 0.0042]], "relaxed_in": "r²SCAN", "starting_structure": "a calculated one from the Alexandria database"}, "ground_state": {"method": "r²SCAN", "program": "dft", "energy_above_hull_meV_per_atom": 5, "magnetic_order": "none"}, "notes_on_the_results": {"notes": ["The shift to HSE06's gap, of 1.49 eV, is probably set by d or f levels. It would then be false for the other transitions, and this spectrum far from the real one.", "Every transition is moved up by 1.49 eV, which makes the least direct gap 2.64 eV, as in HSE06. That is also its band gap.", "The transition across r²SCAN's least direct gap, at the zone-boundary point k = (0, 0, 1), is forbidden or nearly so: its Kane energy 2|p|²/m is under 0.01 eV. The first transition at that point whose mean Kane energy is 1 eV or more lies 2.83 eV higher.", "Direct absorption that is under 1 per μm, but can still matter in a thick piece, begins at the least direct gap of 2.64 eV.", "Some polarisation reaches 1 per μm at 3.42 eV, and at 3.55 eV all of them do, a spread of 0.13 eV. By axis, it is first reached at 3.49 eV along a, 3.42 eV along b and 3.55 eV along c.", "Up to 10 eV, the mean ε₂, smoothed, has peaks of 2.4 at 4.7 eV and 8.3 at 7.2 eV.", "The mean index rises by 0.0621 from 656 to 486 nm, for an Abbe number of 20.6, which doesn't count, since the crystal absorbs at or near those wavelengths.", "Sunlight (AM1.5G) offers 4.6 mA/cm² above the band gap of 2.64 eV, of which a film 500 nm thick on a mirror, with no reflection at its front, absorbs 0.7. With only the radiative loss of a perfect absorber with that gap, a film's efficiency would be 1.5%. That is as uncertain as the absorption near the edge.", "The shift exceeds the gap that it corrects, so the strength of the absorption near the edge is uncertain."], "on_the_method": {"known_error": "In our test on pyrite, in which so large a shift was set by d levels, this method put the edge of absorption over 1 eV too high."}}, "run_times": {"this_property": ["HSE06 single point with band energies (14 atoms, 108 k-points, bands at 2 k-points): 28 s on 16 vCPUs (AMD EPYC).", "r²SCAN single point with independent-particle optics, 2 runs (14 atoms, 5×5×5 k-mesh): 18 s (1 k-point for the optics, 38 empty bands) and 3.1 min (58 empty bands) on 4 vCPUs (AMD EPYC).", "Together these used 21 vCPU-minutes."]}}